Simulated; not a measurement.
{"formula": "ZrTe5", "space_group": "Cmcm", "property": "dilute substitutional solute", "of": {"solute": "Cu"}, "method": {"name": "r²SCAN+rVV10 supercell, relaxed in a fixed cell and corrected for its strain", "program": "dft", "known_error": "In pure non-magnetic metals, plain r²SCAN missed 22 measured heats of solution by 0.13 eV on average and up to 0.5, 32 changes of volume by 0.6 Å³ and up to 3.8, with transition metals' the worst, and 18 bindings with a vacancy by 0.07 eV and up to 0.2, and all three heats at saturation were 0.3 to 0.7 eV too high; no compound was checked."}, "notes": ["One atom of Cu took the place of one of Te or Zr in a supercell of 60 atoms that repeats every 12.5 Å, and the atoms were relaxed in the fixed cell. Each of four unlike sites was calculated.", "An element's sites are numbered in the order in which the structure lists them.", "The values leave out spin–orbit coupling."], "caution": "Some of these results are doubtful; see the notes after them.", "values": {"heat_of_solution_from_its_element_eV": null, "heat_of_solution_at_saturation_eV": null, "change_of_volume_Å3_per_solute_atom": null}, "structure": {"cell": {"a": 4.022, "b": 14.792, "c": 13.675}, "sites": [["Zr", "4c", 0, 0.1821, 0.25], ["Te", "4c", 0, 0.8324, 0.25], ["Te", "8f", 0, 0.2888, 0.0656], ["Te", "8f", 0, 0.4319, 0.6493]], "relaxed_in": "r²SCAN+rVV10", "starting_structure": "a calculated one from the Materials Project"}, "ground_state": {"method": "r²SCAN+rVV10", "program": "dft", "energy_above_hull_meV_per_atom": 0, "magnetic_order": "none"}, "notes_on_the_results": {"notes": ["With the Cu on Zr, a check fails. It seems to shift the Fermi level of so small a supercell, which can make its energy far too high. So the numbers below are only as calculated, and none counts as a value.", "Its heat of solution on Te2 is 1.11 eV, counted from fcc Cu (space group Fm-3m). That is for the growth of the host that favours the solute most, with a chemical potential, counted from the element at 0 K, of −0.06 eV for Te, in equilibrium with solid ZrTe₃ from the Materials Project. The heat would be 1.47 eV on Zr, 1.61 eV on Te3 and 2.14 eV on Te1, in the growth that favours each. So those differences needn't be site preferences. The Cu prefers the site of Te2 to that of Zr by 0.65 eV where the host is grown poorest in Te, and the site of Te2 to that of Zr by 0.31 eV where it is poorest in Zr. At saturation the heat on Te2 is 1.23 eV, with chemical potentials, counted from the elements at 0 K, of −0.11 eV for Cu and −0.04 eV for Te, in equilibrium with solid Cu₂ZrTe₃ from the Materials Project. The higher the heat at saturation, the less dissolves.", "With the Cu on Te2, relaxing moves the nearest atoms: 4 Te by between 0.59 Å inwards and 0.05 Å outwards; 1 Zr by 0.03 Å outwards. The Cu ends 0.44 Å off the site, and as nearest neighbours has 5 Te at 2.55 to 3.66 Å and 1 Zr at 2.95 Å. By the cell's stress and the host's bulk modulus, each atom of Cu would shrink the crystal by 9.2 Å³, or 27% of a mean atom's volume. One Te lies 9.2 Å away, about as far as the supercell reaches, yet its bond to one Te, which is 7.2 Å from the defect, goes from 3.32 to 3.50 Å. So the distortion may be that of the defect and its copies together, and a lone one's may differ. The solute is set against the supercell relaxed without it, which lies 0.02 eV above the undistorted crystal. The Cu has next to no moment.", "On Te3 the Cu would change the volume by +6.5 Å³, ends 2.05 Å off the site, and has 4 Te at 2.58 to 2.61 Å and 2 Zr at 3.02 Å.", "With the Cu on Te1, a check fails. It seems to shift the Fermi level of so small a supercell, which can make its energy far too high. That bears only on a much dearer site's figure.", "No site between the atoms was calculated. Each cell was relaxed again after the Cu had been pushed 0.3 Å off its place, so that no symmetry could hold it. That lowered the cell's energy by 0.08 eV for the lone Cu on Te2, and the results above are for that form. That relaxation also gained 0.03 eV for the lone Cu on Zr, but a later run or check failed there, so the results above leave that out. A lower form may still have been missed. Zero-point motion and the entropy of vibrations are left out.", "Only the neutral solute was calculated. The host's bands only touch or overlap slightly, so the real crystal may have a gap, and a charged solute may then cost less.", "The remaining notes are on the crystal's structure and ground state.", "The ground state's bands, in r²SCAN+rVV10, touch or overlap only slightly, and that functional can close a real gap."]}, "run_times": {"this_property": ["Choice of a supercell: 4 s on 16 vCPUs (AMD EPYC).", "r²SCAN+rVV10 single point (12 atoms, 135 k-points): 8 s on 16 vCPUs (AMD EPYC).", "r²SCAN+rVV10 single point, 23 runs: from 5 s (12 atoms, 135 k-points) to 2.5 min (60 atoms, 3×3×3 k-mesh) on 16 vCPUs (AMD EPYC), summing to 29 min.", "r²SCAN+rVV10 relaxation in a fixed cell, 15 runs (60 atoms, 8 k-points): from 37 s (5 steps) to 2.3 min (11 steps) on 16 vCPUs (AMD EPYC), summing to 21 min.", "Together these used 13 vCPU-hours.", "Its runs, timed or not, include those on the perfect crystal, but not any shared ones behind its elements' energies and its competing phases."]}}